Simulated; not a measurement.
{"formula": "HfGe2", "space_group": "Cmcm", "property": "vacancy", "of": {"defect": "Ge vacancy", "site": ["Ge", "4c", 0, 0.4409, 0.25], "charge": 0}, "method": {"name": "r²SCAN supercell, relaxed in a fixed cell", "program": "dft", "known_error": "In 25 pure metals the vacancy's energy was 0.3 eV from the measured one on average and up to 1.1 eV off; no alloy or metallic compound was checked, and of magnetic compounds only two oxides, whose O vacancies were 0.3 and 0.9 eV too high."}, "notes": ["It is in a supercell of 54 atoms that repeats every 9.4 Å.", "Its cell was run without spin, so no moment was looked for.", "In the compound the chemical potential of Ge is at most its element's, and wherever it is lower, the vacancy costs less by as much.", "An element's sites are numbered in the order in which the structure lists them.", "The values leave out spin–orbit coupling."], "structure": {"cell": {"a": 3.788, "b": 15.046, "c": 3.747}, "sites": [["Hf", "4c", 0, 0.1065, 0.25], ["Ge", "4c", 0, 0.4409, 0.25], ["Ge", "4c", 0, 0.7499, 0.25]], "relaxed_in": "r²SCAN", "starting_structure": "a measured one from the Crystallography Open Database"}, "values": {"formation_energy_with_its_atom_put_in_its_element_eV": 0.48, "the_same_with_no_atom_moved_eV": 1.27, "element_as": "Ge (space group Fd-3m)", "change_of_net_moment_muB": null}, "ground_state": {"method": "r²SCAN", "program": "dft", "energy_above_hull_meV_per_atom": 0, "magnetic_order": "none"}, "notes_on_the_results": {"notes": ["Of the sites that DFT relaxed, the cheapest is Ge1.", "Relaxing moves the nearest atoms: 2 Ge by 0.47 Å inwards on average; 4 Hf by 0.04 Å outwards on average. The only distance that shortens by 0.4 Å or more, to under 3.6 Å, is Ge–Ge, from 3.75 to 3.24 Å.", "A learned potential (PET-OMat) gave DFT its first guesses, and found no other low minimum by pushing the atoms around this vacancy. From the undistorted crystal, DFT reached the same energy. Also relaxed: Ge2, 0.16 eV higher (its largest move is Ge's 0.13 Å)."]}, "run_times": {"this_property": ["The learned potential PET-OMat, relaxations of a supercell with a vacancy (53 atoms, 2 defect positions): 27 s on 16 vCPUs (AMD EPYC).", "r²SCAN relaxation in a fixed cell, 4 runs (16 k-points): from 37 s (54 atoms, 4 steps) to 69 s (53 atoms, 8 steps) on 16 vCPUs (AMD EPYC), summing to 3.5 min.", "r²SCAN single point, 2 runs (6 atoms): 7 s (144 k-points) and 21 s (1,296 k-points) on 4 vCPUs (AMD EPYC).", "r²SCAN single point, 4 runs (53 atoms): from 38 s (16 k-points) to 2.7 min (144 k-points) on 16 vCPUs (AMD EPYC), summing to 6.4 min.", "Together these used 2.8 vCPU-hours.", "Its runs, timed or not, include those on the perfect crystal, but not any shared ones behind its element's energy."]}}